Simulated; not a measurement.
{"formula": "Rb4Y3NpS8", "space_group": "R-3m", "property": "relaxed structure and formation energy", "method": {"name": "r²SCAN+rVV10", "program": "dft", "known_error": "On compounds of Pa to Cm in our tests, with or without rVV10, it missed over 50 measured formation enthalpies by 0.07 to 0.08 eV per atom and 147 volumes by 2.2% on average."}, "notes": ["A learned potential took the relaxation's first steps, and DFT finished it. No distortion of lower symmetry was looked for, except any that an order of spins or orbitals brings, so the crystal may be unstable against one.", "The values with spin–orbit coupling rest on a further run, with no atom moved and the spins started along c. All the others leave it out. With Pa to Cm we haven't tested the coupling's effect on the formation energy against measurement, and it can differ much between functionals and between programs.", "The hull is built from a list of measured and predicted phases of these elements, in the same method. Most of those were relaxed by a learned potential and then loosely by DFT, which in a few left the potential's cell as it was.", "In our tests the cohesive energies of 22 transition metals missed by 0.4 eV per atom on average, and a compound carries its elements' errors in proportion.", "In our tests the cohesive energies of Th to Cm missed by up to 1 eV per atom.", "A label such as Rb1 counts that element's sites, in the structure's order.", "The formation energy is relative to bcc Rb, hcp Y (ferromagnetic in r²SCAN+rVV10, unlike the real metal; the moments lower that metal by about 40 meV per Y atom), α-Np and orthorhombic S₈.", "Our list of phases has no other structure of this formula, so none was compared.", "A partly filled 5f shell has several states in r²SCAN, and a calculation can end in one that is up to 0.1 eV per atom above the lowest, with another gap and another ranking of the magnetic orders.", "The moments on neptunium are the spins alone, without the orbital moment, which opposes the spin and is usually as large or larger. The real moments on neptunium, and their order, may be quite different, or they may vanish.", "Neptunium has no stable isotope, so this crystal is radioactive.", "With spin–orbit coupling a gap in r²SCAN+rVV10 is usually too narrow, so it needn't be nearer the real one than the gap without.", "r²SCAN+rVV10 can choose the wrong magnetic order, or give one to a crystal that really has none."], "caution": "Some of these results are doubtful; see the notes after them.", "values": {"formation_energy_eV_per_atom": -2.115, "energy_above_hull_meV_per_atom": 2, "cohesive_energy_eV_per_atom": 4.98, "band_gap_eV": 0.91, "density_g_per_cm3": 4.17, "volume_Å3_per_atom": 27.4, "magnetic_order": "ferromagnetic", "kind_of_order_is_decided_in_this_method": false, "net_moment_μB_per_formula_unit": 4.0, "formation_energy_with_spin_orbit_eV_per_atom": -2.103, "band_gap_with_spin_orbit_eV": 0.67, "dimensions_of_bonding": 3, "is_polar": false, "nearest_neighbours_Å": {"Y–S": 2.76, "Np–S": 2.82, "Rb–S": 3.28}, "neighbours": {"Rb1": "6 S at 3.28 Å [RbS₆ octahedron, angles 75 to 105°]", "Rb2": "6 S (2 at 3.31 and 4 at 3.32 Å) [RbS₆ octahedron, angles 76 to 104°]", "Y": "6 S (4 at 2.76 and 2 at 2.78 Å) [YS₆ octahedron, angles 85 to 95°]", "Np": "6 S at 2.82 Å [NpS₆ octahedron, angles 85 to 95°]", "S1": "3 Y at 2.78 Å and 3 Rb at 3.31 Å", "S2": "2 Y at 2.76 Å, 1 Np at 2.82 Å and 3 Rb (1 at 3.28 and 2 at 3.32 Å)"}, "lowest_mixture_of_other_formulas": [{"formula": "RbYS2", "space_group": "R-3m", "share_of_atoms": 0.75, "formation_energy_eV_per_atom": -2.182, "structure_is_from": "the Materials Project"}, {"formula": "RbNpS2", "space_group": "R-3m", "share_of_atoms": 0.25, "formation_energy_eV_per_atom": -1.922, "structure_is_from": "Alexandria"}], "energy_above_that_mixture_meV_per_atom": 2}, "structure": {"cell": {"a": 8.16, "c": 22.809}, "sites": [["Rb", "3a", 0, 0, 0], ["Rb", "9e", 0.5, 0, 0], ["Y", "9d", 0.5, 0, 0.5], ["Np", "3b", 0, 0, 0.5], ["S", "6c", 0, 0, 0.2312], ["S", "18h", 0.1637, 0.8363, 0.1018]], "relaxed_in": "r²SCAN+rVV10", "before_relaxation": {"source": "a calculated one from the Alexandria database", "space_group": "R-3m", "cell": {"a": 8.209, "c": 23.044}, "sites": [["Rb", "3a", 0, 0, 0], ["Rb", "9e", 0.5, 0, 0], ["Y", "9d", 0.5, 0, 0.5], ["Np", "3b", 0, 0, 0.5], ["S", "6c", 0, 0, 0.2308], ["S", "18h", 0.1653, 0.8347, 0.1026]]}}, "notes_on_the_results": {"notes": ["Through its 6 S, Y shares edges with 4 Y and 2 Np. Through its 6 S, Np shares edges with 6 Y. That count leaves out Rb.", "The magnetic order is undecided, since the lowest states are too close to rank with confidence.", "The gap depends on the order: in r²SCAN+rVV10 and on the same k-points, another state, with opposed spins and no net moment, has a gap that is 0.09 eV wider.", "Whether the band gap is direct is left open, since the calculated cell is nearly 4 copies of a smaller one, whose bands it folds together. r²SCAN puts the filled 5f levels of neptunium too high and the empty ones too low, so the real gap may be much wider than r²SCAN's.", "A run with spin–orbit coupling can settle in several states, so it was started both afresh and from the saved density of a run without the coupling. The start from the density gives the values with the coupling, since it ended 55 meV per Np atom below the fresh start, which had a gap of 0.69 eV. These starts can't rule out a still lower state. Each run that read the density was on the DFT code, and its time includes a repeat of the run that saved it."]}, "run_times": {"relaxation_and_ground_state": ["The learned potential PET-OMat, first guess at the structure, which DFT may not use (16 atoms): 10 s on 4 vCPUs (AMD EPYC).", "r²SCAN+rVV10 single point, 2 runs (16 atoms, spin-polarised): 45 s (50 k-points, light settings) and 60 s (25 k-points) on 4 vCPUs (AMD EPYC).", "r²SCAN+rVV10 single point, 9 runs (spin-polarised): from 16 s (16 atoms, 4×4×4 k-mesh, light settings) to 2.2 min (32 atoms, 49 k-points) on 16 vCPUs, summing to 8.6 min.", "r²SCAN+rVV10 relaxation (16 atoms, 4×4×4 k-mesh, spin-polarised, 6 steps): 2.3 min on 16 vCPUs (Intel Xeon).", "r²SCAN+rVV10 single point with band energies, 3 runs (16 atoms, spin-polarised): from 21 s (3×3×3 k-mesh, bands at 9 k-points) to 41 s (98 k-points, bands at 50 k-points) on 16 vCPUs (AMD EPYC), summing to 88 s.", "r²SCAN+rVV10+SOC single point with band energies, 2 runs (16 atoms, 3×3×3 k-mesh): 49 s (bands at 9 k-points) and 2.5 min (with a search for the band edges over many further k-points) on 16 vCPUs (AMD EPYC).", "r²SCAN+rVV10+SOC single point with band energies, 2 runs (16 atoms, 3×3×3 k-mesh): 8.7 min (bands at 9 k-points) and 27 min (with a search for the band edges over many further k-points) on 4 vCPUs (Intel Xeon).", "Together these used 6.7 vCPU-hours."]}}